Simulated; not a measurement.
{"formula": "BaB2S6", "space_group": "Cmce", "property": "electronic permittivity and Born charges", "method": {"name": "HSE06 perturbation theory, with the ions held, on the structure from r²SCAN", "program": "dft", "known_error": "In our tests of HSE06 on 19 crystals without moments, the electronic permittivity was typically 2% from the measured one, and at worst 35% too low."}, "notes": ["The indices and the reflectance, at normal incidence, hold well below the gap and above the vibrations, and the polarisability is by Clausius and Mossotti's relation. A single permittivity is a mean over directions, and the single index and the reflectance follow from the mean electronic permittivity. The principal indices are listed lowest first, and the birefringence is their spread.", "Tensors have x along a and y in the plane of a and b, and a Born tensor is that of the atom at its site's listed position, with a row for each direction of the field. An element's sites are numbered in the structure's order.", "The structure's stability wasn't tested in HSE06.", "The remaining notes are on the crystal's structure and ground state.", "The gap in r²SCAN is typically 20 to 30% too narrow, by our tests."], "caution": "Some of these results are doubtful; see the notes after them.", "structure": {"cell": {"a": 10.687, "b": 7.316, "c": 9.906}, "sites": [["Ba", "4a", 0, 0, 0], ["B", "8d", 0.3857, 0, 0], ["S", "8f", 0, 0.091, 0.3649], ["S", "16g", 0.2115, 0.1872, 0.5855]], "relaxed_in": "r²SCAN", "starting_structure": "a guess, made by putting other elements into another crystal's structure, and relaxing or resizing it with learned potentials"}, "values": {"electronic_permittivity": 4.58, "refractive_index": 2.14, "principal_refractive_indices": [1.994, 2.177, 2.239], "birefringence": 0.244, "reflectance_below_the_gap": 0.132, "electronic_polarisability_Å3_per_formula_unit": 25.1, "electronic_permittivity_tensor": [[5.01, 0, 0], [0, 4.74, 0], [0, 0, 3.98]], "born_charges_e": [{"site": "Ba", "mean": 2.87, "tensor": [[3.22, 0, 0], [0, 3.29, -0.25], [0, 0, 2.1]]}, {"site": "B", "mean": 1.46, "tensor": [[2.0, 0, 0], [0, 1.71, -0.7], [0, 0.02, 0.67]]}, {"site": "S1", "mean": -1.34, "tensor": [[-1.66, 0, 0], [0, -1.23, -0.14], [0, 0.19, -1.13]]}, {"site": "S2", "mean": -0.78, "tensor": [[-0.98, 0.08, -0.19], [0.04, -1.06, -0.37], [-0.11, -0.12, -0.29]]}]}, "ground_state": {"method": "r²SCAN", "program": "dft", "energy_above_hull_meV_per_atom": 0, "magnetic_order": "none"}, "notes_on_the_results": {"notes": ["Those differ slightly, which adds to the error of any difference between the runs, and can by itself fail a check.", "The field's k-mesh was a little too coarse. So HSE06's response is corrected by two thirds of the change that r²SCAN shows from that mesh to a converged one, since HSE06's electronic permittivity changed by about that share in our tests. Uncorrected, the mean electronic permittivity is 4.53."]}, "run_times": {"this_property": ["HSE06 single point (18 atoms, 16 k-points): 10 s on 16 vCPUs (AMD EPYC).", "HSE06 DFPT permittivity and Born charges with their ground state (18 atoms, 16 k-points): 8.1 min on 32 vCPUs (Intel Xeon).", "r²SCAN DFPT permittivity and Born charges with their ground state (18 atoms, 16 k-points): 29 s on 16 vCPUs (AMD EPYC).", "r²SCAN DFPT permittivity and Born charges with their ground state (18 atoms, 48 k-points, further k-points of its own for the field's response): 17 s on 16 vCPUs (AMD EPYC).", "Together these used 4.6 vCPU-hours."]}}